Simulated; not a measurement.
{"formula": "Ba2Ir3As4", "space_group": "Fmmm", "property": "relaxed structure and formation energy", "method": {"name": "r²SCAN", "program": "our DFT code", "known_error": "On compounds other than oxides and halides in our tests, it missed measured formation enthalpies by 0.06 eV per atom and volumes by 1.6% on average. Its competing phases and elements may have used any of our builds. Put on one zero, their energies agreed within 0.13 meV per atom in nine of ten, but about one magnetic run in fifty ended in another state."}, "notes": ["A learned potential took the relaxation's first steps, and DFT finished it. No distortion of lower symmetry was looked for, except any that an order of spins or orbitals brings, so the crystal may be unstable against one.", "The values with spin–orbit coupling rest on a further run, with no atom moved. All the others leave it out. In our tests on six compounds, our DFT code and VASP differed by 0.01 eV per atom on average in the coupling's effect on the formation energy.", "The hull is built from a list of measured and predicted phases of these elements, in the same method. Most of those were relaxed by a learned potential and then loosely by DFT, which in a few left the potential's cell as it was.", "In our tests the cohesive energies of 22 transition metals missed by 0.4 eV per atom on average, and a compound carries its elements' errors in proportion.", "The states at the Fermi level are averaged over about 0.1 eV.", "A label such as Ir1 counts that element's sites, in the structure's order.", "The formation energy is relative to bcc Ba, fcc Ir and black As (not its usual form).", "Our list of phases has no other structure of this formula, so none was compared."], "structure": {"cell": {"a": 5.91, "b": 10.12, "c": 14.246}, "sites": [["Ba", "8i", 0, 0, 0.3576], ["Ir", "4a", 0, 0, 0], ["Ir", "8e", 0.25, 0.25, 0], ["As", "16m", 0, 0.1649, 0.1267]], "relaxed_in": "r²SCAN", "before_relaxation": {"source": "a calculated one from the Alexandria database", "space_group": "Fmmm", "cell": {"a": 5.952, "b": 10.185, "c": 14.301}, "sites": [["Ba", "8i", 0, 0, 0.359], ["Ir", "4a", 0, 0, 0], ["Ir", "8e", 0.25, 0.25, 0], ["As", "16m", 0, 0.165, 0.1282]]}}, "values": {"formation_energy_eV_per_atom": -0.733, "energy_above_hull_meV_per_atom": 80, "cohesive_energy_eV_per_atom": 4.84, "band_gap_eV": 0.0, "states_at_fermi_level_per_eV_per_atom": 0.72, "unenhanced_sommerfeld_coefficient_mJ_per_K2_per_mol_of_atoms": 1.69, "density_g_per_cm3": 8.97, "volume_Å3_per_atom": 23.67, "magnetic_order": "none", "formation_energy_with_spin_orbit_eV_per_atom": -0.722, "band_gap_with_spin_orbit_eV": 0.0, "states_at_fermi_level_with_spin_orbit_per_eV_per_atom": 0.71, "dimensions_of_bonding": 3, "is_polar": false, "nearest_neighbours_Å": {"Ir–As": 2.46, "Ba–As": 3.4}, "neighbours": {"Ba": "8 As (6 at 3.40 and 2 at 3.69 Å) and 6 Ir (4 at 3.56 and 2 at 3.58 Å)", "Ir1": "4 As at 2.46 Å and 4 Ir at 2.93 Å [IrAs₄ square, angles 85 to 95°]", "Ir2": "4 As at 2.49 Å and 4 Ir (2 at 2.93 and 2 at 2.96 Å) [IrAs₄ square, angles 87 to 93°]", "As": "3 Ir (1 at 2.46 and 2 at 2.49 Å) and 4 Ba (3 at 3.40 and 1 at 3.69 Å)"}, "lowest_mixture_of_other_formulas": [{"formula": "BaIr2As2", "space_group": "I4/mmm", "share_of_atoms": 0.741, "formation_energy_eV_per_atom": -0.754, "structure_is_by_analogy": true}, {"formula": "BaAs", "space_group": "P-62m", "share_of_atoms": 0.148, "formation_energy_eV_per_atom": -1.3, "structure_is_by_analogy": true}, {"formula": "IrAs2", "space_group": "P2_1/c", "share_of_atoms": 0.111, "formation_energy_eV_per_atom": -0.555, "structure_is_from": "the Materials Project"}], "energy_above_that_mixture_meV_per_atom": 80}, "notes_on_the_results": {"notes": ["Through its 8 As, Ba shares faces with 2 Ba, edges with 8 Ba and 7 Ir, and corners with 10 Ir. Through its 4 As, Ir1 shares edges with 6 Ba and 4 Ir, and corners with 4 Ba. Through its 4 As, Ir2 shares edges with 4 Ba and 4 Ir, and corners with 8 Ba.", "No lower state came from starting with parallel or opposed spins."]}, "run_times": {"relaxation_and_ground_state": ["The learned potential PET-MAD, first guess at the structure, which DFT may not use (9 atoms): 9 s on 4 vCPUs (AMD EPYC).", "Our DFT code, r²SCAN single point, 9 runs (9 atoms): from 7 s (192 k-points, light settings) to 41 s (189 k-points, spin-polarised, light settings) on 4 vCPUs, summing to 3.7 min.", "Our DFT code, r²SCAN single point, 4 runs (spin-polarised, light settings): from 7 s (9 atoms, 189 k-points) to 19 s (18 atoms, 96 k-points) on 16 vCPUs (AMD EPYC), summing to 52 s.", "Our DFT code, r²SCAN relaxation (9 atoms, 192 k-points, 5 steps): 6 s on 16 vCPUs (AMD EPYC).", "Our DFT code, r²SCAN single point with band energies (9 atoms, 245 k-points, bands at 198 k-points): 17 s on 16 vCPUs (AMD EPYC).", "Our DFT code, r²SCAN single point with density of states (9 atoms, 5×5×5 k-mesh, 10×10×10 k-mesh for the density of states): 8 s on 16 vCPUs (AMD EPYC).", "Our DFT code, r²SCAN+SOC single point with density of states (9 atoms, 5×5×5 k-mesh, 10×10×10 k-mesh for the density of states): 22 s on 16 vCPUs (AMD EPYC).", "Together these used 43 vCPU-minutes."]}}